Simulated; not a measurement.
{"formula": "La2Ni4PtSb3", "space_group": "P-4m2", "property": "Mössbauer parameters", "of": {"nucleus": "121Sb"}, "method": {"name": "r²SCAN", "program": "dft", "known_error": "In our tests its isomer shifts missed 16 measured ones by 0.5 mm/s on average, and its quadrupole couplings missed 83 measured ones of various elements, three of them Sb's, by 10% in the median."}, "notes": ["The parameters are for atoms at rest. Velocities are for the γ ray of 37.13 keV. The coupling is eQVzz, for the ground level's tabulated quadrupole moment Q of −543 mb (Stone, IAEA, INDC(NDS)-0833, 2021). A site's number counts its element's sites in the structure's order.", "The isomer shift is against InSb, from the density at the nucleus by a straight line that is fitted to the measured shifts of 16 sites. In our tests that line put InSb itself at +0.47 mm/s, and not at zero. How well it ranks similar crystals hasn't been tested.", "Spin–orbit coupling is left out, which can move the gradients at and beside Pt and Sb. In our tests it moved some heavy elements' by next to nothing, and Bi's in Bi₂Se₃ by over half."], "structure": {"cell": {"a": 4.387, "c": 10.099}, "sites": [["La", "2g", 0, 0.5, 0.2506], ["Ni", "1a", 0, 0, 0], ["Ni", "1b", 0.5, 0.5, 0], ["Ni", "2g", 0, 0.5, 0.6253], ["Pt", "1c", 0.5, 0.5, 0.5], ["Sb", "1d", 0, 0, 0.5], ["Sb", "2g", 0, 0.5, 0.873]], "relaxed_in": "r²SCAN", "starting_structure": "a calculated one from the Alexandria database"}, "values": {"sites": {"Sb1": {"isomer_shift_mm_per_s": 1.29, "quadrupole_coupling_mm_per_s": 6.05, "Vzz_1e21_V_per_m2": -13.8, "asymmetry": 0, "Vzz_axis": "along c"}, "Sb2": {"isomer_shift_mm_per_s": 2.27, "quadrupole_coupling_mm_per_s": -0.71, "Vzz_1e21_V_per_m2": 1.63, "asymmetry": 0.04, "Vzz_axis": "along c (towards a neighbouring Ni)"}}, "mean_isomer_shift_mm_per_s": 1.94}, "ground_state": {"method": "r²SCAN", "program": "dft", "energy_above_hull_meV_per_atom": 51, "magnetic_order": "none"}, "notes_on_the_results": {"notes": ["By Löwdin's projections, Sb1's valence shell holds 1.57 s and 3.63 p electrons, of which the p orbital along the axis of Vzz holds 1.25 electrons, and the two across it 1.19 each on average; Sb2's valence shell holds 1.54 s and 3.77 p electrons, of which the p orbital along the axis of Vzz holds 1.25 electrons, and the two across it 1.26 each on average. These counts move charge from anions to cations, so they compare only between sites with like neighbours, and to about 0.03 electron. In our tests an imbalance of under 0.2 electron followed the gradient poorly. In a few test crystals an s electron was worth about −19 mm/s of shift, and a p electron +1."]}, "run_times": {"this_property": ["r²SCAN single point with electric field gradients (10 atoms, 2,028 k-points): 45 s on 16 vCPUs (AMD EPYC).", "r²SCAN single point with electric field gradients (10 atoms, 968 k-points): 79 s on 4 vCPUs (AMD EPYC).", "r²SCAN single point (10 atoms, 486 k-points): 76 s on 4 vCPUs (AMD EPYC).", "Together these used 22 vCPU-minutes."]}}